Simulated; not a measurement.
{"formula": "AgAlBr4", "space_group": "P-42c", "property": "refractive index and optical absorption", "method": {"name": "r²SCAN+rVV10 by independent particles, moved to HSE06's gap, without excitons, local fields, phonons or spin–orbit coupling", "program": "dft", "known_error": "In our tests on 54 crystals with direct gaps over 1.2 eV, it missed the refractive index measured below the gap by 3% on average, while Abbe numbers were about a quarter too high, and absorption near the edge was often only half the measured."}, "notes": ["The onsets rest on HSE06's gap, which is too narrow in such halides, and leave out excitons, which lower a real edge and so take back part of that error. In our tests on five, that gap lay from 1.5 eV under the measured edge of absorption to 0.3 above it.", "The remaining notes are on the crystal's structure and ground state.", "r²SCAN+rVV10 puts Cu's and Ag's filled d levels too high, so such a compound's gap is typically 1 to 2 eV too narrow, and can close."], "structure": {"cell": {"a": 5.866, "c": 11.084}, "sites": [["Ag", "2e", 0, 0, 0], ["Al", "2b", 0.5, 0, 0.25], ["Br", "8n", 0.2482, 0.2842, 0.6342]], "relaxed_in": "r²SCAN+rVV10", "starting_structure": "a calculated one, made by putting other elements into a structure from the Materials Project or the Crystallography Open Database and relaxing it with the learned potential PET-OMat"}, "values": {"refractive_index_at_long_wavelengths": 1.81, "electronic_permittivity": 3.26, "refractive_index_at_589_nm": 1.84, "birefringence_at_long_wavelengths": 0.0, "birefringence_at_589_nm": 0.001, "abbe_number": 32, "onset_of_direct_absorption_at_1_per_μm_eV": 4.59, "onset_above_band_gap_eV": 0.22, "onset_of_direct_absorption_at_10_per_μm_eV": 5.56, "direct_absorption_at_589_nm_per_μm": 0, "efficiency_of_an_ideal_solar_cell_0.5_μm_thick_by_direct_absorption_percent": 0.0}, "ground_state": {"method": "r²SCAN+rVV10", "program": "dft", "energy_above_hull_meV_per_atom": 0, "magnetic_order": "none"}, "notes_on_the_results": {"notes": ["Every transition is moved up by 0.86 eV, which makes the least direct gap 4.56 eV, as in HSE06. The band gap in HSE06 is 4.37 eV, and without phonons nothing is absorbed between the two.", "The transition across r²SCAN+rVV10's least direct gap, at Γ, is allowed: its Kane energy 2|p|²/m is 4.79 eV, as a mean over polarisations (4.6 across c and 5.2 along c). That is summed over the 3 transitions within about 0.03 eV of the lowest.", "The polarisations' onsets lie close together: their spread, from where one reaches 1 per μm to where all do, is 0.03 eV.", "Up to 12 eV, the mean ε₂, smoothed by 0.1 eV, has peaks of 2.1 at 6.0 eV, 6.0 at 8.6 eV and 6.2 at 9.2 eV."]}, "run_times": {"this_property": ["HSE06 single point with band energies (12 atoms, 18 k-points, bands at 5 k-points): 21 s on 16 vCPUs (AMD EPYC).", "r²SCAN+rVV10 single point with independent-particle optics (12 atoms, 75 k-points, 117 bands, k·p interpolation between the k-points): 78 s on 4 vCPUs (Intel Xeon).", "r²SCAN+rVV10 single point with independent-particle optics (12 atoms, 75 k-points, 1 k-point for the optics, 32 empty bands): 45 s on 4 vCPUs (Intel Xeon).", "Together these used 14 vCPU-minutes."]}}